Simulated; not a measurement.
{"material": "amorphous SiO₂/largely crystalline HfO₂ with an oxide layer of Th, at 3.6×10¹⁴ cations/cm²", "family": "thinner and thicker dipole layers between amorphous silica and largely crystalline hafnia", "design": {"dopant": "Th", "codopant": null, "share": 50, "cations": 4}, "added_cations_1e14_per_cm2": {"Th": 3.63}, "method": "Learned potentials made this structure. NEP89 quenched the two films, and PET-MAD relaxed them, and then, with every mass set to 25 u, melted the middle of the stack at 5000 K, held it at 3200 K for 4.5 ps, cooled it to 1400 K in 9 ps and then to 100 K, and relaxed it. r²SCAN at 500 eV (PAW, Γ point, dipole correction) then relaxed it for up to 12 steps, towards 0.12 eV/Å. Atoms tagged 0 stayed where the potentials put them, and those tagged 2 moved as one body. The undoped stacks' and crystalline oxides' values were calculated beforehand in the DFT code, with the same PAW files. A threshold shift is the vacuum step of a blank, which is the same stack with a layer of HfO₂, less this stack's. The blank's layer has as many cations as this one. What HSE06 adds to the blank is taken from a blank with eight. No cell was tested for whether bonds still join the silica to the hafnia.", "check_against_measurements": "At this dose the method failed its check. With La, Al and Y, mean shifts from the blank were 0.165 V off, where predicting no shift gives 0.166, though the three came out in the measured order. From the stack with no layer, which wasn't the check's zero, they were 0.05 V off. The measured values were interpolated or scaled from other doses, and the other elements and quantities are unchecked at this one. No measured shift was compared for Th.", "limits": "There is no silicon channel, gate metal or fixed charge, and the layer was put at the interface by hand. The potentials have no explicit long-range electrostatics. PET-MAD's energies favour large dipoles more than r²SCAN's do, so it probably exaggerates differences between layers. The slab's free faces can set its gap. The melt's height is fixed by an assumed volume for each oxide, which the added thickness mostly repeats.", "note": "This is one small glass. Its step scatters from glass to glass by 0.6 to 1.2 V, depending on the layer, so only the mean of many is a prediction. A state's shares are as the DFT code divides it among the atoms, and another division would give other shares.", "zero_of_the_shifts": "The blank only adds HfO₂ to HfO₂, which should shift nothing, yet its vacuum step lies 0.21 ± 0.05 V from that of the stack with no layer, for an unknown cause. So the zero of these shifts is unsure by about that much, and those from the blank were mostly more negative than the measured ones.", "threshold_shift_of_all_cells_V": {"mean": -0.391, "standard_error": 0.071, "cells": 128, "mean_from_the_stack_with_no_layer": -0.178}, "r2SCAN": {"vacuum_step_hafnia_less_silica_eV": -1.544, "slab_gap_eV": 4.055, "highest_filled_state_shares": {"O": 0.96, "Si": 0.0, "Hf": 0.03, "Th": 0.0}, "lowest_empty_state_shares": {"O": 0.4, "Si": 0.01, "Hf": 0.57, "Th": 0.02}, "threshold_shift_V": -0.931, "largest_force_left_eV_per_angstrom": 0.519, "dopants": {"Th": {"effective_coordination_number": 6.21, "oxygen_bond_angstrom": 2.399, "share_of_its_oxygens_on_Si": 0.73, "share_of_its_oxygens_on_Hf": 0.59}}, "Si_O_Si_bridges": 38, "oxygens_on_one_Si": 20, "O_O_bonds": 0}, "structure_from_the_learned_potentials": {"cell_angstrom": [10.5, 10.5, 28.0], "elements": "O O O O O O Si Si Si O O O Si O Si Si Si Si O O O O O Si O O O Si O O Si O O O Si O O O Si O O Si O O O O O Si Si O Si O O O O O Si O O Si O Si O Si Si Si O O Si O O O O Hf Hf O Hf Hf O O Hf O O O Hf O O O O O O O Hf O Hf O O O O O Hf Hf O O O Hf Hf Hf O Hf O Hf O O O Hf O Hf O O O O O Hf O O O O O Hf O O Hf O Hf O O O Hf O O Hf Hf O Th O O Th O O Th Th O O O O", "tags": "110011000000110100011000011101011011011011000001000010111000010101010111122221121222212121222121212221222112111121121212212111122212111111112212111111111111", "positions_angstrom": [[10.324, 5.636, 12.582], [5.701, 3.072, 17.846], [2.245, 6.961, 5.929], [9.739, 0.756, 5.142], [9.805, 3.043, 9.718], [6.644, 10.29, 10.402], [4.377, 3.445, 6.71], [8.325, 4.834, 6.491], [2.793, 5.748, 6.857], [3.972, 4.904, 6.078], [1.731, 2.239, 8.78], [9.006, 8.667, 5.47], [3.75, 10.279, 11.568], [4.27, 7.337, 14.081], [6.05, 4.673, 8.719], [7.21, 0.573, 11.721], [5.438, 9.182, 6.547], [8.047, 7.608, 6.267], [8.058, 1.578, 6.913], [0.924, 1.5, 11.213], [4.266, 7.998, 10.214], [2.16, 9.079, 7.68], [0.265, 2.458, 6.719], [9.608, 6.411, 8.502], [4.755, 3.789, 8.271], [7.087, 3.564, 9.516], [3.438, 2.692, 16.45], [1.129, 8.619, 11.078], [3.973, 8.956, 5.871], [8.31, 4.187, 11.715], [6.451, 1.424, 6.791], [8.227, 1.681, 11.144], [1.581, 2.865, 13.413], [10.213, 9.863, 7.349], [9.063, 5.693, 11.61], [1.512, 3.99, 10.789], [1.187, 9.284, 5.272], [6.009, 5.92, 9.698], [1.736, 1.444, 12.617], [9.506, 5.06, 7.603], [9.401, 6.005, 10.05], [5.045, 2.594, 16.426], [5.422, 9.258, 8.19], [1.712, 4.614, 7.329], [3.032, 2.526, 6.597], [6.487, 8.022, 6.14], [5.645, 2.652, 6.079], [3.25, 6.83, 9.805], [9.346, 2.083, 6.053], [3.34, 6.514, 8.17], [2.411, 8.58, 6.144], [6.914, 4.845, 7.338], [4.913, 9.517, 12.419], [8.411, 7.38, 7.876], [0.521, 9.434, 9.814], [1.757, 7.18, 10.516], [0.869, 2.691, 10.109], [0.404, 7.352, 8.273], [8.251, 6.157, 5.554], [1.647, 2.975, 7.351], [6.047, 0.08, 5.987], [3.375, 8.072, 15.247], [5.942, 1.275, 8.324], [8.336, 3.109, 10.402], [10.173, 9.781, 5.728], [5.519, 10.498, 9.232], [8.738, 3.546, 5.569], [4.158, 0.246, 10.069], [0.667, 8.96, 8.293], [3.33, 1.161, 12.363], [2.4, 9.403, 11.64], [1.184, 0.297, 13.564], [2.201, 6.83, 18.692], [1.996, 4.445, 21.325], [8.994, 4.438, 21.331], [0.245, 0.303, 21.034], [0.25, 7.028, 22.427], [8.908, 8.301, 13.395], [8.199, 2.023, 14.57], [7.248, 5.554, 21.047], [1.214, 9.935, 15.298], [7.248, 0.304, 21.04], [5.499, 5.884, 22.858], [0.229, 3.025, 20.843], [3.746, 1.775, 22.426], [8.995, 9.333, 19.217], [1.995, 0.635, 22.844], [2.186, 9.335, 19.189], [5.493, 3.073, 22.811], [7.921, 10.261, 16.505], [2.005, 8.328, 22.79], [3.764, 8.277, 20.838], [0.241, 1.776, 22.426], [3.496, 9.731, 15.186], [3.755, 7.03, 22.426], [2.783, 4.817, 14.538], [9.0, 8.325, 22.804], [7.96, 4.838, 14.707], [2.001, 5.888, 22.85], [1.988, 3.075, 22.792], [5.5, 9.69, 21.322], [0.69, 8.075, 18.796], [8.996, 0.63, 22.851], [3.749, 0.304, 21.032], [5.505, 8.326, 22.801], [9.034, 8.473, 16.51], [7.282, 10.026, 18.512], [5.499, 4.439, 21.334], [1.781, 7.94, 15.11], [1.86, 3.299, 15.417], [8.579, 4.784, 19.256], [7.392, 6.585, 18.89], [5.491, 0.63, 22.849], [9.745, 9.538, 14.813], [9.577, 6.863, 17.782], [7.244, 1.776, 22.433], [5.44, 6.571, 19.111], [8.996, 9.689, 21.324], [7.246, 8.152, 17.594], [9.003, 5.883, 22.855], [3.754, 3.026, 20.845], [4.158, 7.593, 16.634], [3.752, 5.552, 21.041], [9.068, 1.473, 16.219], [8.157, 1.379, 18.379], [5.426, 9.55, 19.16], [5.558, 1.11, 16.04], [8.987, 3.073, 22.809], [7.242, 3.023, 20.848], [1.998, 9.694, 21.318], [7.798, 9.897, 12.698], [0.246, 5.551, 21.041], [3.913, 7.895, 18.763], [6.933, 8.117, 14.512], [7.541, 3.221, 18.535], [6.272, 1.466, 12.76], [8.718, 3.325, 16.91], [0.577, 1.418, 15.978], [9.216, 5.288, 16.293], [9.236, 7.04, 15.121], [0.244, 8.276, 20.841], [7.252, 7.03, 22.433], [7.042, 3.411, 13.695], [7.254, 8.274, 20.843], [5.608, 6.969, 11.646], [0.47, 4.474, 16.083], [0.32, 9.207, 17.122], [5.814, 10.16, 14.423], [5.867, 5.204, 13.137], [5.644, 3.571, 15.213], [5.881, 6.09, 15.278], [2.004, 5.195, 12.534], [7.201, 5.516, 17.184], [10.494, 8.378, 12.182], [8.032, 6.866, 12.099], [3.691, 5.706, 10.963]]}, "structure_after_r2SCAN": {"cell_angstrom": [10.5, 10.5, 28.0], "elements": "O O O O O O Si Si Si O O O Si O Si Si Si Si O O O O O Si O O O Si O O Si O O O Si O O O Si O O Si O O O O O Si Si O Si O O O O O Si O O Si O Si O Si Si Si O O Si O O O O Hf Hf O Hf Hf O O Hf O O O Hf O O O O O O O Hf O Hf O O O O O Hf Hf O O O Hf Hf Hf O Hf O Hf O O O Hf O Hf O O O O O Hf O O O O O Hf O O Hf O Hf O O O Hf O O Hf Hf O Th O O Th O O Th Th O O O O", "tags": "110011000000110100011000011101011011011011000001000010111000010101010111122221121222212121222121212221222112111121121212212111122212111111112212111111111111", "positions_angstrom": [[10.362, 5.608, 12.555], [5.5, 3.147, 17.671], [2.245, 6.961, 5.929], [9.739, 0.756, 5.142], [9.812, 3.073, 9.619], [6.66, 10.224, 10.317], [4.377, 3.445, 6.71], [8.325, 4.834, 6.491], [2.793, 5.748, 6.857], [3.972, 4.904, 6.078], [1.731, 2.239, 8.78], [9.006, 8.667, 5.47], [3.737, 10.299, 11.519], [3.91, 7.084, 13.6], [6.05, 4.673, 8.719], [7.235, 0.551, 11.586], [5.438, 9.182, 6.547], [8.047, 7.608, 6.267], [8.058, 1.578, 6.913], [0.913, 1.594, 11.174], [4.259, 8.002, 10.211], [2.16, 9.079, 7.68], [0.265, 2.458, 6.719], [9.608, 6.411, 8.502], [4.755, 3.789, 8.271], [7.081, 3.54, 9.478], [3.332, 2.41, 16.298], [1.155, 8.626, 11.049], [3.973, 8.956, 5.871], [8.338, 4.136, 11.648], [6.451, 1.424, 6.791], [8.269, 1.639, 11.014], [1.665, 2.955, 13.349], [10.213, 9.863, 7.349], [9.096, 5.638, 11.582], [1.475, 4.088, 10.74], [1.187, 9.284, 5.272], [6.015, 5.913, 9.701], [1.753, 1.521, 12.542], [9.506, 5.06, 7.603], [9.444, 5.981, 10.038], [4.935, 2.31, 16.382], [5.422, 9.258, 8.19], [1.712, 4.614, 7.329], [3.032, 2.526, 6.597], [6.487, 8.022, 6.14], [5.645, 2.652, 6.079], [3.262, 6.827, 9.79], [9.346, 2.083, 6.053], [3.34, 6.514, 8.17], [2.411, 8.58, 6.144], [6.914, 4.845, 7.338], [4.912, 9.527, 12.323], [8.411, 7.38, 7.876], [0.555, 9.463, 9.802], [1.772, 7.183, 10.514], [0.866, 2.769, 10.067], [0.404, 7.352, 8.273], [8.251, 6.157, 5.554], [1.647, 2.975, 7.351], [6.047, 0.08, 5.987], [3.241, 7.993, 14.796], [5.942, 1.275, 8.324], [8.356, 3.09, 10.312], [10.173, 9.781, 5.728], [5.505, 10.496, 9.204], [8.738, 3.546, 5.569], [4.14, 0.259, 10.02], [0.667, 8.96, 8.293], [3.333, 1.208, 12.276], [2.398, 9.413, 11.659], [1.158, 0.385, 13.459], [2.148, 6.586, 18.246], [1.849, 4.321, 20.842], [8.846, 4.315, 20.848], [0.097, 0.18, 20.55], [0.102, 6.904, 21.943], [8.878, 8.299, 13.223], [8.165, 1.917, 14.282], [7.1, 5.43, 20.563], [1.187, 9.942, 15.137], [7.1, 0.181, 20.557], [5.351, 5.761, 22.374], [0.081, 2.901, 20.359], [3.598, 1.652, 21.943], [8.708, 9.354, 18.653], [1.847, 0.512, 22.36], [2.09, 9.126, 18.728], [5.346, 2.949, 22.328], [7.767, 10.173, 16.009], [1.857, 8.204, 22.306], [3.616, 8.154, 20.355], [0.093, 1.653, 21.942], [3.488, 9.621, 14.847], [3.607, 6.907, 21.942], [3.102, 4.712, 14.686], [8.852, 8.202, 22.32], [7.844, 4.728, 14.438], [1.853, 5.765, 22.366], [1.84, 2.951, 22.309], [5.352, 9.566, 20.838], [0.636, 7.781, 18.396], [8.848, 0.506, 22.368], [3.601, 0.181, 20.548], [5.357, 8.203, 22.318], [8.948, 8.503, 16.344], [6.946, 10.09, 17.952], [5.352, 4.316, 20.851], [1.641, 7.931, 14.739], [1.825, 3.271, 15.349], [8.537, 4.731, 18.835], [7.245, 6.569, 18.492], [5.343, 0.506, 22.366], [9.74, 9.576, 14.657], [9.408, 6.8, 17.506], [7.096, 1.653, 21.95], [5.288, 6.454, 18.649], [8.848, 9.566, 20.841], [7.033, 8.1, 17.182], [8.855, 5.759, 22.372], [3.606, 2.902, 20.362], [4.009, 7.438, 16.167], [3.604, 5.428, 20.558], [9.032, 1.394, 15.918], [7.975, 1.375, 17.854], [5.21, 9.42, 18.716], [5.476, 0.761, 16.434], [8.839, 2.95, 22.326], [7.094, 2.899, 20.365], [1.85, 9.57, 20.835], [7.829, 9.904, 12.576], [0.098, 5.427, 20.557], [3.792, 7.79, 18.31], [6.541, 8.038, 14.063], [7.452, 3.275, 18.038], [6.224, 1.425, 12.542], [8.761, 3.284, 16.518], [0.56, 1.434, 15.827], [9.098, 5.258, 15.923], [9.026, 7.096, 14.903], [0.096, 8.152, 20.357], [7.104, 6.906, 21.95], [6.96, 3.295, 13.441], [7.106, 8.151, 20.36], [5.606, 7.016, 11.682], [0.441, 4.594, 15.716], [0.31, 9.07, 16.866], [5.863, 10.146, 14.308], [5.676, 5.01, 13.026], [5.607, 3.088, 15.039], [5.351, 5.644, 15.117], [2.081, 5.266, 12.485], [7.071, 5.324, 16.878], [10.486, 8.366, 12.105], [8.041, 6.8, 12.03], [3.678, 5.681, 10.914]]}, "run_times": ["melt and quench of 2 cells with the learned potential PET-MAD, 64 runs (156 atoms): 2,173 to 4,870 s each on 4 vCPUs (AMD EPYC, Intel Xeon).", "r²SCAN relaxation, 128 runs (156 atoms): 116 to 802 s each on 16 vCPUs (AMD EPYC, Intel Xeon).", "HSE06 single point, 4 runs (156 atoms): 356 to 681 s each on 16 vCPUs (AMD EPYC, Intel Xeon)."]}